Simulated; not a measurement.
{"formula": "BaIrGeBi", "space_group": "P4/nmm", "property": "Mössbauer parameters", "of": {"nucleus": "193Ir"}, "method": {"name": "r²SCAN+rVV10", "program": "dft", "known_error": "These runs use's own PAW data, which differ from the ground state's."}, "notes": ["Spin–orbit coupling is left out, which can move the gradients at and beside Ir and Bi. In our tests it moved some heavy elements' by next to nothing, and Bi's in Bi₂Se₃ by over half."], "structure": {"origin_choice": 2, "cell": {"a": 4.318, "c": 11.745}, "sites": [["Ba", "2c", 0.25, 0.25, 0.2424], ["Ir", "2a", 0.75, 0.25, 0], ["Ge", "2c", 0.25, 0.25, 0.8948], ["Bi", "2b", 0.75, 0.25, 0.5]], "relaxed_in": "r²SCAN+rVV10", "starting_structure": "a calculated one from the Alexandria database"}, "values": {"sites": {"Ir": {"isomer_shift_mm_per_s": -0.43, "quadrupole_splitting_mm_per_s": 1.1, "Vzz_1e21_V_per_m2": 7.14, "asymmetry": 0, "Vzz_axis": "along c"}}}, "ground_state": {"method": "r²SCAN+rVV10", "program": "dft", "energy_above_hull_meV_per_atom": 92, "magnetic_order": "none"}, "notes_on_the_results": {"notes": ["The parameters are for atoms at rest. Velocities are for the γ ray of 73 keV. The splitting has the sign of eQVzz, for the ground level's tabulated quadrupole moment Q of +751 mb (Stone, IAEA, INDC(NDS)-0833, 2021).", "By Löwdin's projections in the DFT code, Ir's d orbitals hold 8.09 electrons, and dxy + dx²−y² − (dxz + dyz)/2 − dz² is −0.29, with z along the axis of Vzz. These counts move charge from anions to cations, so they compare only between sites with like neighbours, and to about 0.03 electron. A positive imbalance makes Vzz more positive, but uneven p orbitals, which aren't counted, often outweigh it.", "The isomer shift is against Ir metal, from the density at the nucleus by a straight line that is fitted to the measured shifts of 7 sites. So few sites make the known error itself unsure, and five of them are complex ions, which we calculated in salts of our own choice."]}, "run_times": {"this_property": ["r²SCAN+rVV10 single point with electric field gradients (8 atoms, 1,800 k-points): 58 s on 4 vCPUs (Intel Xeon).", "r²SCAN+rVV10 single point with electric field gradients on a coarser k-mesh as a check (8 atoms, 864 k-points): 31 s on 4 vCPUs (Intel Xeon).", "r²SCAN+rVV10 single point (8 atoms, 384 k-points): 36 s on 4 vCPUs (Intel Xeon).", "Together these used 8.3 vCPU-minutes."]}}